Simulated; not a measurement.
{"formula": "AgScF5", "space_group": "Immm", "property": "phonon spectrum", "method": {"name": "harmonic phonons by finite displacements in r²SCAN", "program": "Our DFT code for the forces and phonopy 4.13 for the dynamical matrices, with our own scripts for the force constants, their interpolation and the sums", "known_error": "In our tests of r²SCAN, 11 of 136 crystals with a measured structure had an imaginary mode, and in 7 crystals whose lowest mode was at 20i to 73i cm⁻¹, VASP's lay within 9 cm⁻¹ of it. Those tests had phonopy's usual interpolation, and not this one, which hasn't been tested against measurement. It's least sure for the softest sound waves, which it can make too stiff or too soft, above all in layers, chains or molecules."}, "notes": ["The force constants are from frozen waves at 6 distinct wavevectors, on a superlattice that is at least 7 Å across.", "Its magnetic state has less symmetry than its space group, as has any distortion that comes with it, which can split modes, and where it makes two kinds of one named point, the softer is listed.", "The LO–TO splitting is from Born charges and ε∞ found by perturbation theory in our DFT code with PBEsol+U, on the crystal as relaxed in PBEsol+U, with a U of 5 eV on Ag, so the longitudinal modes and the highest frequency are less sure than the rest.", "The optical frequencies at Γ are without the shift of the longitudinal modes.", "The zone's boundary is listed only where a wave doubles the cell.", "A negative frequency is an imaginary one.", "Wavevectors q are in the reciprocal axes of the conventional cell.", "The remaining notes are on the crystal's structure and ground state.", "r²SCAN can choose the wrong magnetic order, or give one to a crystal that really has none."], "caution": "Some of these results are doubtful; see the notes after them.", "values": {"has_imaginary_modes": true, "most_imaginary_frequency_cm-1": -162, "most_imaginary_at": "q = (0, 1/2, 1/2)", "highest_frequency_cm-1": 652, "optical_frequencies_at_gamma_cm-1": [-123, -37, 73, 126, 130, 139, 142, 165, 184, 208, 223, 228, 316, 410, 439, 502, 537, 574], "highest_longitudinal_frequency_at_gamma_cm-1": 652, "frequencies_at_zone_boundary_cm-1": {"q = (0, 1/2, 1/2)": [-162, 72, 75, 84, 89, 105, 125, 132, 148, 163, 164, 173, 223, 234, 238, 296, 392, 477, 537, 589, 602], "q = (0, 0, 1)": [-124, 56, 59, 60, 64, 84, 100, 126, 129, 141, 169, 169, 171, 233, 248, 359, 414, 489, 501, 537, 589], "q = (1/2, 1/2, 0)": [-40, 61, 63, 75, 99, 103, 140, 152, 167, 186, 202, 219, 240, 280, 318, 350, 439, 477, 500, 520, 630], "q = (1/2, 0, 1/2)": [15, 63, 66, 86, 106, 106, 155, 168, 178, 184, 195, 222, 246, 247, 267, 366, 440, 440, 513, 531, 640]}, "dispersion_cm-1": {"(ζ, 0, 0)": {"ζ = 0": [-123, -37, 0, 0, 0, 73, 126, 130, 139, 142, 171, 184, 208, 223, 299, 316, 410, 439, 502, 574, 635], "ζ = 1/4*": [-79, 10, 33, 34, 65, 101, 132, 170, 173, 177, 190, 202, 214, 248, 317, 338, 391, 437, 505, 550, 644], "ζ = 1/2*": [-25, 28, 57, 64, 84, 115, 127, 162, 183, 187, 193, 212, 247, 251, 325, 371, 438, 445, 508, 523, 633], "ζ = 3/4*": [-66, 51, 74, 78, 90, 100, 118, 150, 157, 166, 175, 194, 225, 239, 322, 345, 395, 462, 505, 533, 617], "ζ = 1": [-124, 56, 59, 60, 64, 84, 100, 126, 129, 141, 169, 169, 171, 233, 248, 359, 414, 489, 501, 537, 589]}, "(0, ζ, 0)": {"ζ = 0": [-123, -37, 0, 0, 0, 105, 126, 130, 139, 165, 170, 184, 208, 224, 228, 316, 439, 502, 537, 567, 574], "ζ = 1/4*": [-141, -18, 25, 40, 60, 106, 128, 129, 137, 166, 171, 181, 205, 229, 232, 326, 425, 504, 537, 560, 585], "ζ = 1/2*": [-158, 24, 60, 66, 87, 106, 126, 127, 132, 152, 173, 176, 197, 233, 251, 345, 398, 505, 537, 551, 587], "ζ = 3/4*": [-145, 46, 64, 80, 86, 87, 114, 126, 134, 134, 166, 173, 185, 234, 254, 356, 396, 503, 520, 537, 587], "ζ = 1": [-124, 56, 59, 60, 64, 84, 100, 126, 129, 141, 169, 169, 171, 233, 248, 359, 414, 489, 501, 537, 589]}, "(0, 0, ζ)": {"ζ = 0": [-123, -37, 0, 0, 0, 73, 126, 130, 140, 142, 165, 204, 208, 223, 228, 335, 410, 439, 537, 574, 652], "ζ = 1/4*": [-123, -11, 17, 18, 76, 84, 107, 135, 138, 146, 163, 203, 207, 228, 230, 315, 411, 442, 537, 572, 647], "ζ = 1/2*": [-124, 28, 39, 54, 88, 91, 119, 132, 142, 150, 163, 194, 196, 230, 240, 296, 413, 451, 537, 558, 631], "ζ = 3/4*": [-124, 47, 54, 62, 89, 98, 106, 114, 137, 150, 164, 168, 180, 232, 246, 334, 414, 468, 529, 537, 605], "ζ = 1": [-124, 56, 59, 60, 64, 84, 100, 126, 129, 141, 169, 169, 171, 233, 248, 359, 414, 489, 501, 537, 589]}}, "density_of_states": {"bin_width_cm-1": 40, "percent_of_modes": [2, 11, 13, 12, 12, 10, 5, 3, 3, 4, 2, 4, 4, 5, 2, 4, 0], "percent_imaginary": 3.4}, "mean_frequency_cm-1": null, "zero_point_energy_meV_per_atom": null, "vibrational_entropy_J_per_K_mol_atoms": null, "isochoric_heat_capacity_J_per_K_mol_atoms": null}, "structure": {"cell": {"a": 3.98, "b": 6.66, "c": 8.072}, "sites": [["Ag", "2a", 0, 0, 0], ["Sc", "2c", 0.5, 0.5, 0], ["F", "2d", 0.5, 0, 0.5], ["F", "4h", 0, 0.3018, 0.5], ["F", "4i", 0, 0, 0.2506]], "relaxed_in": "r²SCAN", "starting_structure": "a calculated one from the Alexandria database"}, "ground_state": {"method": "r²SCAN", "program": "our DFT code", "energy_above_hull_meV_per_atom": 66, "magnetic_order": "antiferromagnetic"}, "notes_on_the_results": {"notes": ["For the interpolation, each force constant, apart from the dipoles' part, which is summed by Ewald's method, is shared among its pair's periodic images, with weights that fall as the seventh power of their distance, and the shares are then adjusted to meet Born and Huang's conditions of rotational invariance and zero stress. That leaves the modes at the superlattice's own wavevectors as they were calculated.", "There are imaginary modes at 4 of the 6 wavevectors that were calculated. The lowest calculated mode is 162i cm⁻¹ at q = (0, 1/2, 1/2). It has 95% of its kinetic energy on F, and moves the atoms mostly along a. F moves furthest. So the crystal would distort at 0 K, unless zero-point motion prevents it. Heat can make such a structure stable, which harmonic phonons can't show.", "The sums over the modes don't count as values, since they need every mode to be real. With every imaginary mode, which is 3.4% of all, taken as a real one of the same size, the sums over the zone give a mean frequency of 242 cm⁻¹, a zero-point energy of 45.1 meV per atom, and at 298 K an entropy of 29.9 and a heat capacity of 21.6 J/(K·mol of atoms).", "The forces are those of its calculated antiferromagnetic order at 0 K.", "The dispersion's lines are in the reciprocal axes of the conventional cell, and run from Γ up to the wave that doubles the primitive cell. A point with * is interpolated, which is least sure for the lowest branches, and can make a real mode imaginary, or an imaginary one real. At ζ = 0 the longitudinal modes have their shift for that direction. On a superlattice under 10 Å across, a low mode with * can be off by half or more, as one was in our test of HfVGe. The moments make some equivalent directions unlike. Each line is only one of those, and its indices don't say which.", "The remaining notes are on the crystal's structure and ground state.", "Without a U, the gap in r²SCAN of a compound with moments on an open d shell can be several times too narrow."]}, "run_times": {"this_property": ["Our DFT code, r²SCAN single point, 69 runs (spin-polarised): from 9 s (14 atoms, 128 k-points) to 2.8 min (28 atoms, 64 k-points) on 16 vCPUs, summing to 39 min.", "Our DFT code, PBEsol+U single point, 4 runs (14 atoms, spin-polarised): from 7 s (32 k-points, light settings) to 16 s (48 k-points) on 4 vCPUs (Intel Xeon), summing to 44 s.", "Our DFT code, PBEsol+U single point (14 atoms, 192 k-points, spin-polarised): 13 s on 16 vCPUs (Intel Xeon).", "Our DFT code, PBEsol+U search for the lowest filling of the orbitals, 2 runs (14 atoms, 15 k-points, spin-polarised, light settings): 3 to 8 s each on 4 vCPUs (Intel Xeon).", "Our DFT code, PBEsol+U relaxation (14 atoms, 48 k-points, spin-polarised, 5 steps): 5 s on 16 vCPUs (AMD EPYC).", "Our DFT code, PBEsol+U single point with band energies, 3 runs (14 atoms, 192 k-points, spin-polarised): from 14 s (bands at 34 k-points) to 28 s (bands at 15 k-points) on 16 vCPUs (Intel Xeon), summing to 63 s.", "Our DFT code, PBEsol+U DFPT permittivity and Born charges with their ground state (14 atoms, 75 k-points, further k-points of its own for the field's response, spin-polarised): 70 s on 16 vCPUs (Intel Xeon).", "phonopy, phonon spectrum and thermal properties from given force constants (7 atoms): 3 s on 4 vCPUs (Intel Xeon).", "phonopy, phonon spectrum and thermal properties from given force constants (7 atoms): 11 s on 1 vCPU (Intel Xeon).", "phonopy, phonon density of states from given force constants (7 atoms): 4 s on 1 vCPU (Intel Xeon).", "phonopy, phonon dispersion from given force constants (7 atoms): 1 s on 1 vCPU (Intel Xeon).", "Together these used 11 vCPU-hours."]}}